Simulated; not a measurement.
{"formula": "AuAlSe2", "space_group": "Ibam", "property": "dielectric response", "method": {"name": "r²SCAN perturbation theory for the field, and r²SCAN+rVV10 finite displacements for the vibrations, at 0 K", "program": "dft", "known_error": "In our tests against measurements, in r²SCAN, electronic permittivities over 5, in transition metals' compounds, were typically 16% too high (12 crystals), and static ones under 20 in those compounds were 13% off (10, mostly measured at room temperature)."}, "notes": ["The indices and the reflectance, at normal incidence, hold well below the gap and above the vibrations, and the polarisability is by Clausius and Mossotti's relation. A single permittivity is a mean over directions, and the single index and the reflectance follow from the mean electronic permittivity. The principal indices are listed lowest first, and the birefringence is their spread.", "Tensors have x along a and y in the plane of a and b, and a Born tensor is that of the atom at its site's listed position, with a row for each direction of the field.", "The listed frequencies are harmonic, at Γ and transverse, with each degenerate set given once. Stability away from Γ wasn't calculated.", "The values leave out spin–orbit coupling.", "The remaining notes are on the crystal's structure and ground state.", "The gap in r²SCAN+rVV10 is typically 20 to 30% too narrow, by our tests.", "With spin–orbit coupling a gap in r²SCAN+rVV10 is usually too narrow, so it needn't be nearer the real one than the gap without."], "caution": "The crystal's structure or ground state is in some doubt; see the notes after the results.", "structure": {"cell": {"a": 6.598, "b": 9.407, "c": 6.189}, "sites": [["Au", "4c", 0, 0, 0], ["Al", "4b", 0.5, 0, 0.25], ["Se", "8j", 0.1911, 0.3551, 0]], "relaxed_in": "r²SCAN+rVV10", "starting_structure": "a guess, made by putting other elements into another crystal's structure, and relaxing or resizing it with learned potentials"}, "values": {"static_permittivity": 8.18, "electronic_permittivity": 6.78, "ionic_permittivity": 1.4, "refractive_index": 2.6, "principal_refractive_indices": [2.363, 2.71, 2.721], "birefringence": 0.357, "reflectance_below_the_gap": 0.198, "electronic_polarisability_Å3_per_formula_unit": 15.1, "static_permittivity_tensor": [[9.17, 0, 0], [0, 5.92, 0], [0, 0, 9.46]], "electronic_permittivity_tensor": [[7.4, 0, 0], [0, 5.59, 0], [0, 0, 7.34]], "born_charges_e": [{"site": "Au", "mean": 0.52, "tensor": [[0.81, -0.47, 0], [-0.4, 0.33, 0], [0, 0, 0.44]]}, {"site": "Al", "mean": 2.38, "tensor": [[2.69, 0, 0], [0, 1.32, 0], [0, 0, 3.12]]}, {"site": "Se", "mean": -1.45, "tensor": [[-1.75, 0.57, 0], [0.16, -0.83, 0], [0, 0, -1.78]]}], "infrared_active_frequencies_cm-1": [48, 58, 65, 74, 105, 221, 225, 335, 342, 372], "permittivity_that_each_adds": [0.01, 0.0, 0.03, 0.0, 0.01, 0.08, 0.01, 0.67, 0.49, 0.1], "other_optical_frequencies_cm-1": [65, 93, 105, 157, 173, 183, 191, 212, 279, 311, 426], "highest_polar_longitudinal_frequency_cm-1": 382}, "ground_state": {"method": "r²SCAN+rVV10", "program": "dft", "energy_above_hull_meV_per_atom": 1, "magnetic_order": "none"}, "notes_on_the_results": {"notes": ["Light that passes straight through the layers has indices of 2.710 and 2.721, which differ by 0.011.", "For a field straight across the layers the static permittivity is 5.92. Of the 1.40 that the ions add to the mean permittivity, 0.67 comes from the vibration at 335 cm⁻¹ (kinetic energy 84% Al and 16% Se) and 0.49 from that at 342 cm⁻¹ (78% Al and 22% Se). The polar vibrations' mean frequency, weighted by what each adds and taken over inverse squares, is 326 cm⁻¹. That leaves out those under 221 cm⁻¹, which together add only 0.06.", "The lowest optical vibration's kinetic energy is 91% Au, and the highest one's 90% Al and 10% Se.", "The structure's symmetry forbids piezoelectricity.", "The remaining notes are on the crystal's structure and ground state.", "Only estimates put some other structures of this formula higher, so one may still be lower. They rest partly on a stored DFT result in the DFT code's r²SCAN+D4, shifted by a fit to the scale of the DFT code's r²SCAN+rVV10, and partly on a structure that a learned potential relaxed, and DFT didn't."]}, "run_times": {"this_property": ["r²SCAN+rVV10 finite-difference Γ-point phonons with their ground state (8 atoms, 72 k-points): 29 s on 16 vCPUs (AMD EPYC).", "r²SCAN DFPT permittivity and Born charges with their ground state (8 atoms, 72 k-points, further k-points of its own for the field's response): 27 s on 16 vCPUs (AMD EPYC).", "Together these used 15 vCPU-minutes."]}}